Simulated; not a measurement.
{"formula": "CaIr4Ge2", "space_group": "P4_2/mnm", "property": "optical response and colour of a metal", "method": {"name": "r²SCAN", "program": "dft", "known_error": "In our tests on 21 metals, its reflectance near 633 nm missed the measured one by 4 percentage points in the median, but by 19 to 28 in copper, TiN and AuAl₂, and in an earlier test by 38 in VN."}, "notes": ["The spectrum is that of independent particles, without local fields or spin–orbit coupling. The free electrons' damping isn't calculated, but taken as 0.1 eV. The transitions between bands are smeared by 0.1 eV, and their lifetimes, which would smooth peaks and dips, are left out.", "A reflectance is a flat surface's at normal incidence, and the colour is that of its mirror reflection in daylight. They and ε are means over polarisations. The film is free-standing and has that mean ε, and the sunlight is AM1.5G. The sphere is far smaller than the wavelength, and a value for a range is a mean over photon energy.", "The lowest plasmon is taken as the first energy at which ε₁ rises through zero with an ε₂ under 2, or under 5 if that zero is sharp. The strongest peak of energy loss can lie far higher. Over 8 eV ε₁ often grazes zero, so the plasmon can be many eV wide, and another zero could have counted. Its energy hasn't been tested against measurement."], "structure": {"cell": {"a": 7.704, "c": 3.898}, "sites": [["Ca", "2a", 0, 0, 0], ["Ir", "8i", 0.1559, 0.5769, 0], ["Ge", "4f", 0.2742, 0.2742, 0]], "relaxed_in": "r²SCAN", "starting_structure": "a calculated one from the Alexandria database"}, "values": {"unscreened_plasma_energy_of_free_electrons_eV": 3.26, "least_unscreened_plasma_energy_over_polarisations_eV": 3.06, "polarisation_of_plasmon_and_onset": "along c", "lowest_plasmon_eV": 16.24, "interband_onset_eV": null, "reflectance_percent": {"450 nm": 55, "550 nm": 52, "633 nm": 52, "650 nm": 53}, "permittivity_at_633_nm": {"ε1": 8.6, "ε2": 24}, "interband_ε2": {"0.5 eV": 27, "0.75 eV": 24, "1 eV": 22, "1.25 eV": 25, "1.5 eV": 24, "2 eV": 24, "3 eV": 18, "5 eV": 7.5}, "colour_CIELAB": {"L*": 78, "a*": 0, "b*": -2, "C*": 2}, "sunlight_absorbed_by_an_opaque_piece_percent": 47, "daylight_through_a_10_nm_film_percent": 19, "width_of_hyperbolic_range_eV": 0.0, "absorption_of_a_small_sphere_in_water_um2_per_um3": {"400 to 700 nm": 11, "700 to 1350 nm": 3.9}, "mean_interband_ε2_from_800_to_2500_nm": 24}, "ground_state": {"method": "r²SCAN", "program": "dft", "energy_above_hull_meV_per_atom": 43, "magnetic_order": "none"}, "notes_on_the_results": {"notes": ["The free electrons' plasma energy is 3.26 eV (3.1 across c and 3.6 along c). The plasmon is given for light polarised along c, where the crystal conducts best. That polarisation's ε₁ first rises through zero at 0.59 eV, but with an ε₂ of 34 that is too damped to count as a plasmon. The lowest zero that is sharp, or has little loss, is the plasmon at 16.24 eV.", "Up to 8 eV, the mean ε₂ of the transitions between bands has a local peak of 25 at 1.3 eV. For light polarised along c, the ε₂ of the transitions between bands is already over 1 at 0.3 eV, the lowest energy that is looked at, so no onset is given. A clear window, in which it stays under 1 just above the plasmon, is looked for only where the plasmon lies under 5 eV.", "At 633 nm, depending on the polarisation, it reflects 51% across c and 55% along c, a contrast of 4 points.", "The absorption of a small sphere of it in water has no strong, clear peak between 0.5 and 5 eV, but rises to 56 μm² per μm³ by 5 eV. The sphere's plasmon needs ε₁ near −3.5 and a small ε₂.", "From 2.39 eV to 3.01 eV, ε₁ is negative for one polarisation and positive for another, and that is the widest of several such stretches. But to count as hyperbolic it has to be larger in size than ε₂ in both, and no such range is 0.05 eV wide. Within that stretch it comes nearest at 2.58 eV, where ε is 5.0 + 26i across c and −4.0 + 22i along c."]}, "run_times": {"this_property": ["r²SCAN single point with independent-particle optics (14 atoms, 252 k-points, 63-point k-mesh for the optics, 227 bands, k·p interpolation between the k-points): 4.1 min on 4 vCPUs (Intel Xeon)."]}}